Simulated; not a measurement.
{"formula": "CdNiRhF6", "space_group": "P-31c", "property": "refractive index and optical absorption", "method": {"name": "r²SCAN+U by independent particles, moved to HSE06's gap, without excitons, local fields, phonons or spin–orbit coupling", "program": "dft", "known_error": "We have no test on magnets, and in our tests on 54 other crystals with direct gaps over 1.2 eV, it missed the refractive index measured below the gap by 3% on average."}, "notes": ["The onsets share the error of HSE06's gap. In our tests on 44 magnetic insulators of 3d metals, HSE06 missed the measured gap, mostly an edge of absorption, by 0.7 eV on average, and was usually too wide.", "Coordinates of k are in the reciprocal axes of the conventional cell.", "The remaining notes are on the crystal's structure and ground state.", "r²SCAN+U can choose the wrong magnetic order, or give one to a crystal that really has none."], "caution": "Some of these results are doubtful; see the notes after them.", "structure": {"cell": {"a": 5.374, "c": 9.466}, "sites": [["Cd", "2b", 0, 0, 0], ["Ni", "2c", "1/3", "2/3", 0.25], ["Rh", "2d", "2/3", "1/3", 0.25], ["F", "12i", 0.0187, 0.3541, 0.1338]], "relaxed_in": "r²SCAN+U (U = 2.4 eV on Ni)", "starting_structure": "a calculated one from the Alexandria database"}, "values": {"refractive_index_at_long_wavelengths": 1.62, "electronic_permittivity": 2.63, "refractive_index_at_589_nm": 1.64, "refractive_index_at_589_nm_by_polarisation": {"across c": 1.66, "along c": 1.62}, "birefringence_at_long_wavelengths": 0.047, "birefringence_at_589_nm": 0.047, "abbe_number": 29, "onset_of_direct_absorption_at_1_per_μm_eV": 2.92, "onset_above_band_gap_eV": 0.19, "onset_of_direct_absorption_at_10_per_μm_eV": 4.64, "direct_absorption_at_589_nm_per_μm": 0, "efficiency_of_an_ideal_solar_cell_0.5_μm_thick_by_direct_absorption_percent": 3.5}, "ground_state": {"method": "r²SCAN+U", "program": "dft", "energy_above_hull_meV_per_atom": 132, "magnetic_order": "ferrimagnetic", "kind_of_order_is_decided_in_this_method": false}, "notes_on_the_results": {"notes": ["Every transition is moved up by 1.85 eV, which makes the least direct gap 2.79 eV, as in HSE06. The band gap in HSE06 is 2.72 eV, and without phonons nothing is absorbed between the two.", "The transition across r²SCAN+U's least direct gap, at a point near k = (0.4, −0.2, 0.48), is forbidden or nearly so: its Kane energy 2|p|²/m is under 0.01 eV. No transition at that point up to 3.0 eV higher has a mean Kane energy of 1 eV.", "Some polarisation reaches 1 per μm at 2.89 eV, and at 3.20 eV all of them do, a spread of 0.31 eV. By axis, it is first reached at 2.93 eV across c and 2.90 eV along c.", "Up to 10 eV, the mean ε₂, smoothed by 0.1 eV, has peaks of 0.19 at 3.1 eV, 0.48 at 4.7 eV, 0.41 at 5.8 eV and 2.8 at 9.1 eV.", "Sunlight (AM1.5G) offers 3.8 mA/cm² above the band gap of 2.72 eV, of which a film 500 nm thick on a mirror, with no reflection at its front, absorbs 1.6 by direct transitions. With only the radiative loss of a perfect absorber with that gap, a film's efficiency would be 3.5%. That is as uncertain as the absorption near the edge.", "The shift exceeds the gap that it corrects, so the strength of the absorption near the edge is uncertain. Where that absorption is strong, the index is uncertain too, even at long wavelengths. In a magnet one shift for all transitions is crude, and those within an ion's own shell, which colour many such crystals, are missing. Its magnetic order, with its orbitals, has less symmetry than the given structure, and so adds to any difference between polarisations. Domains, or warmth, would average that part out.", "The order of its spins splits polarisations that the given structure makes alike, so the spread of the onsets is unsure, and the birefringence may owe something to that order.", "The remaining notes are on the crystal's structure and ground state.", "The magnetic order is undecided, since the lowest states are too close to rank with confidence.", "The gap depends on the order: in r²SCAN+U and on the same k-points, another state, with opposed spins and no net moment, has a gap that is 0.12 eV wider.", "A distortion to a lower symmetry strains the crystal by up to 2.6% and shifts atoms by up to 0.07 Å, which is averaged out in the structure that is given.", "The crystal has moments on Rh, which has no U, and in our tests on such compounds the gap in r²SCAN+U was typically a third of HSE06's.", "The ground state leaves out spin–orbit coupling, which is strong on Rh, and can change or remove the moments, and with them the order and any gap."]}, "run_times": {"this_property": ["HSE06 single point with band energies (18 atoms, 32 k-points, bands at 2 k-points, spin-polarised): 1.7 min on 16 vCPUs (Intel Xeon).", "r²SCAN+U single point with independent-particle optics (18 atoms, 160 k-points, 40-point k-mesh for the optics, 171 bands, k·p interpolation between the k-points, spin-polarised): 69 s on 16 vCPUs (Intel Xeon).", "r²SCAN+U single point with independent-particle optics (18 atoms, 160 k-points, 1 k-point for the optics, 44 empty bands, spin-polarised): 76 s on 16 vCPUs (Intel Xeon).", "Together these used 66 vCPU-minutes."]}}